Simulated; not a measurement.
{"formula": "LaInPO", "space_group": "R-3m", "property": "surface energy and band edges", "of": {"face": "(0 0 0 1)", "termination": "O, with La at 0.63 Å beneath it as cut"}, "method": {"name": "r²SCAN on a slab, with HSE06 for the band edges that are marked so", "program": "dft", "known_error": "In our tests on ten faces, ionisation energies were on average 0.4 eV off in HSE06 and 0.8 in r²SCAN, and up to 1.1 and 1.7 too low (MgO), and seven faces' affinities 0.3 and 0.4 eV off on average, and up to 0.9 and 1.2; the surface energy is untested."}, "notes": ["The cut breaks 14.0 La–O (2.40 Å) bonds per nm², for the two new faces together.", "The slab is bare and stoichiometric. A learned potential (PET-OMat) chose its cut and starting positions, from which r²SCAN relaxed it, with its middle held. A reconstruction may have been missed.", "The remaining notes are on the crystal's structure and ground state.", "The gap in r²SCAN is typically 20 to 30% too narrow, by our tests."], "values": {"surface_energy_J_per_m2": 0.9, "ionisation_energy_eV": 3.47, "electron_affinity_eV": 1.57, "ionisation_energy_hse06_eV": 3.66, "electron_affinity_hse06_eV": 1.25, "gap_at_face_eV": 1.9, "tensile_surface_stress_averaged_over_directions_N_per_m": 3.4, "outer_atoms_move_out_from_slab_middle_A": {"O": -0.09}}, "structure": {"cell": {"a": 4.064, "c": 36.991}, "sites": [["La", "6c", 0, 0, 0.2077], ["In", "6c", 0, 0, 0.0377], ["P", "6c", 0, 0, 0.4022], ["O", "6c", 0, 0, 0.1428]], "relaxed_in": "r²SCAN", "starting_structure": "a guess, made by putting other elements into another crystal's structure, and relaxing or resizing it with learned potentials", "slab": {"atoms": 16, "thickness_A": 24.7, "surface_cell": {"a": 4.06, "b": 4.06, "gamma": 120.0}}}, "ground_state": {"method": "r²SCAN", "program": "dft", "energy_above_hull_meV_per_atom": 0, "magnetic_order": "none"}, "run_times": {"this_property": ["The learned potential PET-OMat, first guess at the structure, which DFT may not use (8 atoms): 7 s on 4 vCPUs (AMD EPYC).", "The learned potential PET-OMat, screening and relaxations of candidate slabs, 3 runs (at most 128 atoms): from 22 s (1 face) to 3.8 min (14 faces) on 16 vCPUs (AMD EPYC), summing to 5.5 min.", "r²SCAN relaxation in a fixed cell, 4 runs (cell with vacuum): from 22 s (32 atoms, 8 k-points, 5 steps) to 49 s (48 atoms, 8 k-points, 7 steps) on 16 vCPUs (AMD EPYC), summing to 2.7 min.", "r²SCAN relaxation in a fixed cell, 2 runs (16 k-points, cell with vacuum): 10 s (8 atoms, 5 steps) and 11 s (16 atoms, 2 steps) on 4 vCPUs (AMD EPYC).", "r²SCAN single point, 5 runs (cell with vacuum): from 11 s (48 atoms, 2 k-points) to 38 s (48 atoms, 6 k-points) on 16 vCPUs, summing to 1.9 min.", "r²SCAN single point, 7 runs: from 6 s (8 atoms, 25 k-points, cell with vacuum) to 17 s (32 atoms, 3 k-points, cell with vacuum) on 4 vCPUs (AMD EPYC), summing to 67 s.", "r²SCAN single point with band energies, 2 runs (cell with vacuum): 48 s (48 atoms, 10 k-points, bands at 24 k-points) and 2.0 min (80 atoms, 6 k-points, bands at 17 k-points) on 16 vCPUs (AMD EPYC).", "r²SCAN single point with band energies, 3 runs: from 5 s (8 atoms, 64 k-points, bands at 1 k-point) to 19 s (16 atoms, 25 k-points, bands at 16 k-points, cell with vacuum) on 4 vCPUs (AMD EPYC), summing to 29 s.", "HSE06 single point with band energies (8 atoms, 64 k-points, bands at 4 k-points): 12 s on 16 vCPUs (AMD EPYC).", "HSE06 single point, 3 runs (cell with vacuum): from 8 s (8 atoms, 9 k-points) to 38 s (48 atoms, 2 k-points) on 16 vCPUs (AMD EPYC), summing to 81 s.", "Together these used 4.0 vCPU-hours.", "These runs were for 3 cuts of its faces together."]}}